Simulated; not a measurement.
{"formula": "Rb2CmTe3O12", "space_group": "C2/m", "property": "effective masses", "method": {"name": "r²SCAN without spin–orbit coupling or phonons, as the bare bands' conductivity masses, averaged over each edge's carriers at 300 K", "program": "The DFT code and BoltzTraP2 26.3.1"}, "notes": ["A carrier's mass is the harmonic mean over directions.", "The distance to the next band is the least at one k-point, among the states within 0.1 eV of the edge.", "The moments are held in their order, which a real crystal may have lost at 300 K. Another order, even of nearly the same energy, can halve or double a heavy mass.", "In reality an actinide's 5f bands are much changed by spin–orbit coupling and by correlation, which are left out, so the figures for any edge that is made of them are only a rough guide.", "The remaining notes are on the crystal's structure and ground state.", "Nearly all the compounds of Cm from which the hull is built are copies of like elements' compounds, so a missing competing phase is likelier than usual.", "A partly filled 5f shell has several states in r²SCAN, and a calculation can end in one that is up to 0.1 eV per atom above the lowest, with another gap and another ranking of the magnetic orders. An order of the 5f electrons can distort a crystal far more here than it really does: in our tests it strained a cubic one by 3.5%.", "The ground state's moments on curium are the spins alone, without the orbital moments that spin–orbit coupling brings. The real moments on curium, and their order, may be quite different, or they may vanish.", "r²SCAN puts the filled 5f levels of curium too high and the empty ones too low, so the real gap may be much wider than r²SCAN's, as it was by 1.5 to 2 eV in our tests of three dioxides.", "r²SCAN can choose the wrong magnetic order, or give one to a crystal that really has none."], "caution": "Some of these results are doubtful; see the notes after them.", "structure": {"cell": {"a": 12.527, "b": 7.304, "c": 7.57, "beta": 123.61}, "sites": [["Rb", "4i", 0.3954, 0, 0.1498], ["Cm", "2a", 0, 0, 0], ["Te", "2c", 0, 0, 0.5], ["Te", "4f", 0.25, 0.25, 0.5], ["O", "4i", 0.0687, 0, 0.7949], ["O", "4i", 0.3107, 0, 0.5271], ["O", "8j", 0.1205, 0.1939, 0.5599], ["O", "8j", 0.1323, 0.2237, 0.2075]], "relaxed_in": "r²SCAN", "starting_structure": "a guess, made by putting other elements into another crystal's structure, with its cell estimated from like compounds, by learned potentials and a fit to DFT's volumes"}, "values": {"electron_mass_mₑ": 12, "electron_masses_by_direction_mₑ": {"at 4° from the normal to the bc plane": 9.0, "along b": 14, "at 4° from c": 16}, "electron_density_of_states_mass_mₑ": 8.0, "effective_density_of_conduction_states_at_300_K_per_cm3": 5.7e+20, "distance_to_the_next_conduction_band_of_its_spin_eV": 1.34, "hole_mass_mₑ": 17, "hole_masses_by_direction_mₑ": {"at 13° from the normal to the bc plane": 11, "at 13° from c": 22, "along b": 30}, "hole_density_of_states_mass_mₑ": 11, "effective_density_of_valence_states_at_300_K_per_cm3": 9.4e+20, "distance_to_the_next_valence_band_of_its_spin_eV": 0.3}, "ground_state": {"method": "r²SCAN", "program": "dft", "energy_above_hull_meV_per_atom": 0, "magnetic_order": "antiferromagnetic"}, "notes_on_the_results": {"notes": ["The gap of these bands, 0.38 eV, is well under HSE06's, 1.67, so their edges may be other states than the real ones, or have other shapes.", "The magnetic cell is twice as large as the crystal's primitive cell. That folds the bands, so the next band can be the same one, brought from another wavevector.", "The remaining notes are on the crystal's structure and ground state.", "The crystal's relaxation began in space group R-3m with 18 atoms in the primitive cell, and didn't keep that symmetry.", "The ground state's band edges weren't searched for again with spin–orbit coupling, so its gap with that may be too wide."], "on_the_method": {"known_error": "We have no test on magnets or on bands as narrow as its electrons' and holes', whose masses depend strongly on the functional, and whose real carriers often hop as small polarons."}}, "run_times": {"this_property": ["r²SCAN single point with band energies, 5 runs (36 atoms, 72 k-points, spin-polarised): from 68 s (bands at 1 k-point) to 7.6 min (bands at 320 k-points) on 16 vCPUs (Intel Xeon), summing to 24 min.", "BoltzTraP2, band interpolation and Boltzmann transport (36 atoms, 6 bands, 200 irreducible k-points): 2 s on 4 vCPUs (Intel Xeon).", "Together these used 6.3 vCPU-hours."]}}